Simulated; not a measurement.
{"formula": "CsAgScCl6", "space_group": "C2", "property": "magnetic ground state among collinear orders", "method": {"name": "r²SCAN+rVV10", "program": "dft", "known_error": "On insulators without a U in our tests, it told rightly whether a magnet has a net moment or is an antiferromagnet in 124 of 135, missed measured ordered moments by 0.4 μB on average, and gave an order to 9 of 22 that really have none. Its competing phases and elements may have used any of our builds. Put on one zero, their energies agreed within 0.13 meV per atom in nine of ten, but about one magnetic run in fifty ended in another state."}, "notes": ["The moments are spins alone, and a site's is that within a sphere whose radius is about 0.4 of its atom's shortest bond.", "A label such as Cl1 counts that element's sites, in the structure's order.", "Without a U, the gap in r²SCAN+rVV10 of a compound with moments on an open d shell can be several times too narrow."], "caution": "Some of these results are doubtful; see the notes after them.", "structure": {"cell": {"a": 6.886, "b": 10.942, "c": 7.696, "beta": 94}, "sites": [["Cs", "2a", 0, 0, 0], ["Ag", "2b", 0, 0.3072, 0.5], ["Sc", "2b", 0, 0.6522, 0.5], ["Cl", "4c", 0.123, 0.4739, 0.6914], ["Cl", "4c", 0.1631, 0.7856, 0.713], ["Cl", "4c", 0.1953, 0.1501, 0.6656]], "relaxed_in": "r²SCAN+rVV10", "starting_structure": "a calculated one from the Alexandria database"}, "values": {"magnetic_order": "ferromagnetic", "kind_of_order_is_decided_in_this_method": false, "net_moment_μB_per_formula_unit": 1.0, "magnetisation_T": 0.04, "site_moments_μB": {"Ag": 0.39, "Cl1": 0.14, "Cl3": 0.11}, "list_of_orders": [{"order": "spins opposed in none of the Ag–Ag pairs at 6.46 Å and all at 7.70 Å", "energy_meV_per_magnetic_atom": -0.3}, {"order": "spins opposed in half of the Ag–Ag pairs at 6.46 Å and none at 7.70 Å", "energy_meV_per_magnetic_atom": -0.1}, {"order": "parallel spins", "energy_meV_per_magnetic_atom": 0}, {"order": "spins opposed in half of the Ag–Ag pairs at 6.46 Å and all at 7.70 Å", "energy_meV_per_magnetic_atom": 0.1}, {"order": "spins opposed in all of the Ag–Ag pairs at 6.46 Å and all at 7.70 Å", "energy_meV_per_magnetic_atom": 0.4}]}, "ground_state": {"method": "r²SCAN+rVV10", "program": "dft", "energy_above_hull_meV_per_atom": 76}, "notes_on_the_results": {"notes": ["By their coarse meshes of k-points, the list's energies can be several meV off.", "The magnetic order is undecided, since the lowest states are too close to rank with confidence. One of them has opposed spins and no net moment, and the values are for another.", "No state is clearly lower than this one, of those found from seven collinear starts. The list's distances and energies, per Ag, are from rougher runs with fewer k-points, on the structure relaxed from parallel spins. With the full k-points, and relaxed only where that promised a gain, the best other state lies 0.3 meV per Ag lower. That is so slight that parallel spins are shown by convention. The gap depends on the order: in r²SCAN+rVV10 and on the same k-points, another state, with opposed spins and no net moment, has a gap that is 0.05 eV wider. In the rougher runs, an opposed order at +0.4 meV per Ag has a gap in r²SCAN+rVV10 that is 0.13 eV wider than parallel spins'. The list leaves out further states, from +0.7 up."]}}